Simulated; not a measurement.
{"series": "Exchange of C5Me5 in Sr(C5Me5)2 with a co-reactant, in the gas", "what_changes": "the co-reactant", "about": "These values are gathered from the members' own records, and the series may have further members that aren't given here. A pair of members is compared in the methods that have both. The methods disagree on it if two put it in opposite orders, each by more than any stated margin, and it's otherwise too close to tell if one is within that margin. Signs are counted likewise. A percentage is null where the mean size is within the margin. Agreement between methods doesn't show that they're right.", "quantities": [{"quantity": "the reaction's enthalpy at 298 K, in kJ/mol", "methods_and_checks": ["Single points, in Gaussian bases, on PBE0-D3(BJ) structures, with shared vibrational and spin–orbit terms. CCSD(T) is in a triple-zeta basis, with MP2's correction to quadruple zeta. A member may never have been made. The check that follows covers only the members that are marked as within it. On 30 measured exchange enthalpies (nearly all the mean, per ligand, of replacing all of a centre's halides, methyls or hydrides with HF or water), ωB97M-V is off by a mean of 5 kJ/mol (11%), and passes the marks that were set beforehand."], "members": [{"member": "HF, which leaves F on the centre and gives H–C5Me5", "ωB97M-V": -25.4, "PBE0-D3(BJ)": -19.5, "r²SCAN-D4": -31.4, "ωB97M(2)": -21.6}, {"member": "NH3, which leaves NH2 on the centre and gives H–C5Me5", "ωB97M-V": 130.0, "PBE0-D3(BJ)": 135.4, "r²SCAN-D4": 128.8, "ωB97M(2)": 133.6}, {"member": "H2O, which leaves OH on the centre and gives H–C5Me5", "ωB97M-V": 40.1, "PBE0-D3(BJ)": 47.5, "r²SCAN-D4": 37.1, "ωB97M(2)": 42.4}], "agreement": {"margin": 4.0, "all methods": {"on_each_member's_sign": {"agree": 3, "disagree": 0}, "on_each_pair's_order": {"agree": 3, "disagree": 0}}, "PBE0-D3(BJ) against ωB97M-V": {"on_each_member's_sign": {"agree": 3, "disagree": 0}, "on_each_pair's_order": {"agree": 3, "disagree": 0}, "mean_difference": 6.23, "mean_absolute_difference_as_percent_of_the_mean_size": 9.6, "mean_absolute_difference_in_changes_between_members_as_percent_of_their_mean_size": 1.3}, "r²SCAN-D4 against ωB97M-V": {"on_each_member's_sign": {"agree": 3, "disagree": 0}, "on_each_pair's_order": {"agree": 3, "disagree": 0}, "mean_difference": -3.4, "mean_absolute_difference_as_percent_of_the_mean_size": 5.2, "mean_absolute_difference_in_changes_between_members_as_percent_of_their_mean_size": 3.1}, "ωB97M(2) against ωB97M-V": {"on_each_member's_sign": {"agree": 3, "disagree": 0}, "on_each_pair's_order": {"agree": 3, "disagree": 0}, "mean_difference": 3.23, "mean_absolute_difference_as_percent_of_the_mean_size": 5.0, "mean_absolute_difference_in_changes_between_members_as_percent_of_their_mean_size": 1.0}}}, {"quantity": "the saddle point's enthalpy over the separate reactants at 298 K, in kJ/mol", "methods_and_checks": ["Single points, in Gaussian bases, on PBE0-D3(BJ) structures, with shared vibrational and spin–orbit terms. CCSD(T) is in a triple-zeta basis, with MP2's correction to quadruple zeta. A member may never have been made. The check that follows covers only the members that are marked as within it. A check on 9 measured activation energies (of β-hydride elimination from alkyls of B, Al and Ga, and of the decay of SiH4, Si2H6 and GeH4) missed its marks, as only 5 gave a saddle in PBE0. With ωB97M-V added for such saddles, 9 of the same cases give one, and ωB97M-V is off by a mean of 10 kJ/mol (6.3%), and most on Si2H6, whose saddle lies under its products. Its changes between like molecules are 83% off, and too few are clear for a verdict. Any complex of the two reactants isn't calculated here. Where a Lewis acid meets a base such as NH3 or H2O, the barrier from their complex can be higher by 100 kJ/mol or more."], "members": [{"member": "HF, which leaves F on the centre and gives H–C5Me5", "note": "The saddle lies below the separate reactants, which first bind to each other. In enthalpy the saddle lies below the separate products, so parting those takes more than this barrier.", "ωB97M-V": -52.2, "PBE0-D3(BJ)": -56.3, "r²SCAN-D4": -70.7, "ωB97M(2)": -50.3}, {"member": "NH3, which leaves NH2 on the centre and gives H–C5Me5", "note": "In enthalpy the saddle lies below the separate products, so parting those takes more than this barrier.", "ωB97M-V": 63.3, "PBE0-D3(BJ)": 57.4, "r²SCAN-D4": 44.5, "ωB97M(2)": 62.8}, {"member": "H2O, which leaves OH on the centre and gives H–C5Me5", "note": "The saddle lies below the separate reactants, which first bind to each other. In enthalpy the saddle lies below the separate products, so parting those takes more than this barrier.", "ωB97M-V": -6.4, "PBE0-D3(BJ)": -10.4, "r²SCAN-D4": -26.3, "ωB97M(2)": -7.3}], "agreement": {"margin": 4.0, "all methods": {"on_each_member's_sign": {"agree": 3, "disagree": 0}, "on_each_pair's_order": {"agree": 3, "disagree": 0}}, "PBE0-D3(BJ) against ωB97M-V": {"on_each_member's_sign": {"agree": 3, "disagree": 0}, "on_each_pair's_order": {"agree": 3, "disagree": 0}, "mean_difference": -4.67, "mean_absolute_difference_as_percent_of_the_mean_size": 11.5, "mean_absolute_difference_in_changes_between_members_as_percent_of_their_mean_size": 1.6}, "r²SCAN-D4 against ωB97M-V": {"on_each_member's_sign": {"agree": 3, "disagree": 0}, "on_each_pair's_order": {"agree": 3, "disagree": 0}, "mean_difference": -19.1, "mean_absolute_difference_as_percent_of_the_mean_size": 46.9, "mean_absolute_difference_in_changes_between_members_as_percent_of_their_mean_size": 1.2}, "ωB97M(2) against ωB97M-V": {"on_each_member's_sign": {"agree": 3, "disagree": 0}, "on_each_pair's_order": {"agree": 3, "disagree": 0}, "mean_difference": 0.167, "mean_absolute_difference_as_percent_of_the_mean_size": 2.7, "mean_absolute_difference_in_changes_between_members_as_percent_of_their_mean_size": 2.4}}}]}